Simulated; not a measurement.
{"formula": "Ag2Zn", "space_group": "I4/mmm", "property": "relaxed structure and formation energy", "method": {"name": "r²SCAN", "program": "dft", "known_error": "On alloys and other crystals with few anions or none in our tests, it missed measured formation enthalpies by 0.05 eV per atom and volumes by 1.5% on average. Its competing phases and elements may have used any of our builds. Put on one zero, their energies agreed within 0.13 meV per atom in nine of ten, but about one magnetic run in fifty ended in another state."}, "notes": ["A learned potential took the relaxation's first steps, and DFT finished it. No distortion of lower symmetry was looked for, except any that an order of spins or orbitals brings, so the crystal may be unstable against one.", "The hull is built from a list of measured and predicted phases of these elements, in the same method. Most of those were relaxed by a learned potential and then loosely by DFT, which in a few left the potential's cell as it was.", "In our tests the cohesive energies of 22 transition metals missed by 0.4 eV per atom on average, and a compound carries its elements' errors in proportion.", "The states at the Fermi level are averaged over about 0.1 eV.", "The formation energy is relative to fcc Ag and hcp Zn."], "structure": {"cell": {"a": 3.135, "c": 9.814}, "sites": [["Ag", "4e", 0, 0, 0.3434], ["Zn", "2a", 0, 0, 0]], "relaxed_in": "r²SCAN", "before_relaxation": {"source": "a calculated one from the Alexandria database", "space_group": "Immm", "cell": {"a": 3.028, "b": 3.478, "c": 9.532}, "sites": [["Ag", "4i", 0, 0, 0.3423], ["Zn", "2a", 0, 0, 0]]}}, "values": {"formation_energy_eV_per_atom": -0.024, "energy_above_hull_meV_per_atom": 14, "cohesive_energy_eV_per_atom": 2.43, "band_gap_eV": 0.0, "states_at_fermi_level_per_eV_per_atom": 0.25, "unenhanced_sommerfeld_coefficient_mJ_per_K2_per_mol_of_atoms": 0.6, "density_g_per_cm3": 9.68, "volume_Å3_per_atom": 16.07, "magnetic_order": "none", "dimensions_of_bonding": 3, "is_polar": false, "nearest_neighbours_Å": {"Ag–Zn": 2.7}, "neighbours": {"Ag": "4 Zn at 2.70 Å and 9 Ag (4 at 2.88, 1 at 3.07 and 4 at 3.13 Å)", "Zn": "8 Ag at 2.70 Å and 4 Zn at 3.13 Å"}, "lowest_mixture_of_other_formulas": [{"formula": "Ag6Zn7", "space_group": "R-3m", "share_of_atoms": 0.619, "formation_energy_eV_per_atom": -0.052, "structure_is_from": "Alexandria"}, {"formula": "Ag", "share_of_atoms": 0.381}], "energy_above_that_mixture_meV_per_atom": 8}, "notes_on_the_results": {"notes": ["The crystal's relaxation began in space group Immm with 3 atoms in the primitive cell, and ended within 0.03 Å of the higher symmetry of space group I4/mmm.", "The crystal lies 14 meV per atom above another structure of this formula, one from Alexandria in space group P-62m. That structure has a formation energy of −0.038 eV per atom and 16.1 Å³ per atom, and is listed with 9 atoms in its primitive cell. On its own mesh of k-points, that structure's gap is zero in r²SCAN.", "No lower state came from starting with parallel spins."]}, "run_times": {"relaxation_and_ground_state": ["The learned potential PET-MAD, first guess at the structure, which DFT may not use (3 atoms): 12 s on 4 vCPUs (AMD EPYC).", "r²SCAN single point, 4 runs (3 atoms): from 8 s (200 k-points, spin-polarised) to 14 s (720 k-points, spin-polarised, light settings) on 4 vCPUs (Intel Xeon), summing to 40 s.", "r²SCAN relaxation, 2 runs (3 atoms, 768 k-points): 21 s (8 steps) and 22 s (4 steps) on 4 vCPUs (Intel Xeon).", "r²SCAN relaxation (3 atoms, 4,500 k-points, 7 steps): 17 s on 16 vCPUs (Intel Xeon).", "r²SCAN single point with band energies (3 atoms, 972 k-points, bands at 633 k-points): 18 s on 4 vCPUs (Intel Xeon).", "Together these used 12 vCPU-minutes."]}}